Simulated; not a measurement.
{"formula": "SrAu2Sn2", "space_group": "P4/nmm", "property": "phonon-limited electrical resistivity", "method": {"name": "An attempt at harmonic phonons and their coupling to the electrons by linear response in r²SCAN, without spin–orbit coupling", "program": "dft", "known_error": "In our tests, several metals that have been made had an imaginary phonon in PBEsol, and of the 48 that didn't, three had one in r²SCAN."}, "values": {"resistivity_300K_microohm_cm": null}, "structure": {"origin_choice": 2, "cell": {"a": 4.723, "c": 11.295}, "sites": [["Sr", "2c", 0.25, 0.25, 0.2379], ["Au", "2a", 0.75, 0.25, 0], ["Au", "2c", 0.25, 0.25, 0.6355], ["Sn", "2b", 0.75, 0.25, 0.5], ["Sn", "2c", 0.25, 0.25, 0.8729]], "relaxed_in": "r²SCAN", "starting_structure": "a calculated one from the Materials Project"}, "ground_state": {"method": "r²SCAN", "program": "dft", "energy_above_hull_meV_per_atom": 0, "magnetic_order": "none"}, "notes_on_the_results": {"notes": ["No value is given. In r²SCAN it has an imaginary harmonic phonon, of 2.5i meV at Γ. The crystal may distort, or be held by its atoms' own motion, or the functional may be wrong. A mode this small can also come from too few k-points. Over the two modes of that frequency, Au has 50% of the atoms' mean square displacement and Sn 43%. That displacement is 100% in the plane of a and b. Of the mean square motion between Au and its nearest neighbours (Sn), nearly all is across the bonds. Spin–orbit coupling is left out, which may matter with Au."]}, "run_times": {"this_property": ["r²SCAN single point, 2 runs (10 atoms): 7 s (32 k-points) and 20 s (384 k-points) on 4 vCPUs (AMD EPYC).", "r²SCAN relaxation (10 atoms, 144 k-points, 2 steps): 15 s on 4 vCPUs (AMD EPYC).", "r²SCAN DFPT electron–phonon coupling with its ground state, Boltzmann resistivity and Eliashberg equations, completed despite an imaginary phonon (10 atoms, 243 k-points, 9-point q-mesh, 4,608-point fine k- and q-mesh): 21 min on 60 vCPUs (Intel Xeon).", "Together these used 21 vCPU-hours."]}}